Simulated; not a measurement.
{"property": "capture of carriers at a defect's level", "host": "zinc-blende GaAs", "formula": "GaAs", "space_group": "F-43m", "defect": "C on a site of As next to a vacancy of Ga", "symbol": "C_As–v_Ga", "level": "(-1/-2)", "series": ["Capture at the levels of C_As–v_Ga in zinc-blende GaAs", "Capture at the (-1/-2) level of C_As in zinc-blende GaAs, alone and with a neighbouring defect", "Capture at the (-1/-2) level of v_Ga in zinc-blende GaAs, alone and with a neighbouring defect"], "method": "Every value is calculated by DFT, and not measured, in our plane-wave PAW DFT code. Each is under its method's name: the screened hybrid HSE06; DD-r²SCAN, which is r²SCAN with a share of 1/ε∞ = 0.086 of unscreened exact exchange; the middle-range hybrid HISS; or plain r²SCAN, whose gap is too narrow. The cell has 216 sites, on r²SCAN's lattice, with one mean-value k-point and smooth cutoffs centred on 390 eV (HSE06, DD-r²SCAN, HISS and r²SCAN). The defect's runs and the band edges take large frozen cores for As. Each charge's start came from a search of many sites, shapes and spins in r²SCAN and HSE06, on an earlier build. HSE06 relaxed those starts. To find two states that a downhill path joins, one charge's structure is then given the other charge and relaxed. Each method relaxed both states at those spins, and followed each along the line through the minima, with closed shells kept unpolarised. Lower electronic states were searched for at both minima's structures, and not at the other points. The points take a looser SCF tolerance than the default, which moved a test's energy by under 0.2 meV. Where the carrier leaves its orbital on the defect, the difference of the two curves is extended as a straight line. Levels have Kumagai and Oba's correction (Phys. Rev. B 89, 195205), and count from that method's own band edges. The ions beyond the cell are added, as a second vibration that a point charge displaces, to the relaxation energies, Huang–Rhys factors, light, barriers and cross-sections. Cross-sections follow Alkauskas, Yan and Van de Walle (Phys. Rev. B 90, 075202), on each method's anharmonic curves. All take HSE06's electron–phonon coupling with the bands within 26 meV of the edge, uncorrected for the cell's charge, and a point charge's Sommerfeld factor at HSE06's harmonic mean mass. That analysis is by our own code. There is no spin–orbit coupling, dispersion term, vibrational entropy or narrowing of the gap by vibrations.", "lab_check": {"result": "This kind missed most of the marks that were set before it was compared with measurements. Only its levels passed. The figures are HSE06's, mostly for Si, Ge and GaN, and no gate oxide or silicon nitride was checked.", "levels": "Passed in HSE06 and DD-r²SCAN, and missed in the other two. 55 of 57 were found, and missed by 0.13 eV on average (10% of the gap), and by up to 0.67. DD-r²SCAN's missed by 0.13, HISS's by 0.18 and r²SCAN's by 0.28. Differences within a host missed by 0.14 eV, which is 90% of their mean size, though those over 0.2 eV had the right sign in 93% of pairs. The only three in oxides (Ga₂O₃ and ZnO) were all about 0.4 eV too shallow (34 to 71% of their depth). HSE06's gaps of GaN and AlN are 8% too narrow, and the other hybrids' 5 to 16% too wide. Oxides' gaps may be further off.", "relaxation_energies": "Missed. 20 were too large by 0.17 eV on average (53% of the measured mean), as an offset and not a factor, and the other hybrids' were larger still. In GaN about 0.07 eV of that comes from how the measured ones are defined. Changes within a host were good to 28%, and those over 0.1 eV had the right sign in 96% of pairs. Ten phonon energies were 37% too low, largely as they leave out the ions beyond the cell.", "light": "Missed. All 16 energies were too low, by 0.45 eV on average (17%; DD-r²SCAN's missed by 12% and HISS's by 11%) and by up to 1.3 in ZnO, though changes over 0.2 eV within a host all had the right sign. Ten widths in GaN were within 11% on average, but their order was unreliable.", "cross_sections": "Missed badly. 30 of 44 got a value. The 16 that release under three times their relaxation energy were off by a median factor of 10, and by up to 10⁵. The other 14 were off by a median factor of about 6,000, and by up to 10¹⁰ or more, nearly all too low, as were all 7 at attractive centres.", "barriers": "Missed. The cross-sections' own had a value for only 11, which missed by 0.02 eV on average, or as much as their size. Of the 16 classical barriers on the curves, 8 were under 0.1 eV, and the rest were 0.12 to 2.3 eV. So a high barrier or a small cross-section here doesn't show that the real capture is slow."}, "known_error": "A random sample, of 69 levels of 25 defects, was repeated in HSE06 in a cell about twice as large, at one k-point. In gaps over 2 eV the levels moved by 0.3% of the gap on average, the relaxation energies by 1.5% of their mean and the barriers by 5% of theirs. In narrower gaps those were 1.3%, 7% and 27%, the last mostly in a few cases. Cross-sections typically moved under twofold, but at worst by over 10⁵ (in Ge). By the later, fuller set of those repeats, about one in nine distances between the minima, and one in seven Huang–Rhys factors, moved by 10% or more. Searching 26 crossings in all coordinates changed their barriers by about 20% of their mean, and lowered 5 by over 0.1 eV. In a small cell, VASP's HSE06 repeated 172 sums of the two relaxation energies to 0.3% of their mean in the wider gaps, and to 0.5% in the narrower. In one more it ended in another electronic state, and was 55% higher. A barrier that rests on an extended curve is rough. Searching 61 defects again, with three times the random moves, found a lower state at 7 of their 183 stable charges (4%).", "definitions": "Q is the mass-weighted distance along the straight line from the higher charge's minimum (x = 0) to the lower's (x = 1). A charge's relaxation energy is its energy at the other's structure above its own minimum. Its phonon energy is from the cell's curvature along Q about that minimum, and its Huang–Rhys factor counts the phonons in its relaxation. A barrier on the curves is the least classical energy at which the two states meet, with the carrier at its band's edge. Tunnelling or a crossing off the line can make a real activation energy far lower, and a repulsive centre's field adds to it. Marcus's is (released − λ)²/4λ, for the mean relaxation energy λ, where the two are within twofold. A capture is inverted if it releases more than the final charge's relaxation energy. Light's energies are vertical ones, between the level and that band's edge. They're given where they lie in the gap and both charges keep the carrier on the defect, and don't show that it glows. A width is at half height, for a Gaussian. It takes one vibration along the line for all those in the cell, and so is narrower than they would give wherever soft and stiff ones both take part. A cross-section is for direct capture by many phonons alone, into one final structure, and is the coefficient over √(3kT/m), with the density-of-states mass. It leaves out capture through excited or hydrogen-like states, other vibrations, Auger capture and light, so a real one can be far larger. The carrier is taken to be in its band, though many oxides trap holes by themselves. A host's atom between the sites, with an empty site beside it, has sometimes just swung aside by about 1 Å, with its bonds whole. A small v is a vacancy.", "notes_with_values_in_HSE06_unless_they_name_another_method": ["Some of these results are doubtful; see the notes after them."], "band_gap_eV": {"HSE06": 1.35, "DD-r²SCAN": 1.35, "HISS": 1.72, "r²SCAN": 0.96}, "level_above_valence_band_eV": {"HSE06": 0.35, "DD-r²SCAN": 0.37, "HISS": 0.56}, "distance_between_the_minima_u½Å": {"HSE06": 3.66, "DD-r²SCAN": 3.37, "HISS": 4.34}, "longest_move_of_an_atom_Å": {"HSE06": 0.3, "DD-r²SCAN": 0.27, "HISS": 0.38}, "part_of_each_relaxation_energy_from_ions_beyond_the_cell_eV": 0.01, "states": [{"charge": -1, "net_spin_μB": 1, "structure_in_HSE06": "One C lies 0.50 Å from a 4-fold site of As, with 3 Ga at 1.99 Å. A 4-fold site of Ga is empty, 2.96 Å from the C.", "relaxation_is_a_rough_one_from_an_extended_curve_in": "HSE06, DD-r²SCAN and HISS", "relaxation_energy_eV": {"HSE06": 0.15, "DD-r²SCAN": 0.12, "HISS": 0.28}, "phonon_energy_meV": {"HSE06": 10, "DD-r²SCAN": 10, "HISS": 12}, "Huang_Rhys_factor": {"HSE06": 14.0, "DD-r²SCAN": 12.0, "HISS": 23.0}}, {"charge": -2, "net_spin_μB": 2, "structure_in_HSE06": "One C lies 0.50 Å from a 4-fold site of As, with 3 Ga at 1.99 Å. A 4-fold site of Ga is empty, 2.96 Å from the C.", "relaxation_energy_eV": {"HSE06": 0.2, "DD-r²SCAN": 0.18}, "phonon_energy_meV": {"HSE06": 12, "DD-r²SCAN": 12, "HISS": 13}, "Huang_Rhys_factor": {"HSE06": 16.0, "DD-r²SCAN": 14.0, "HISS": 26.0}}], "electron_capture": {"reaction": "C_As–v_Ga(-1) + e⁻ → C_As–v_Ga(-2)", "centre": "repulsive", "energy_released_eV": {"HSE06": 1.0, "DD-r²SCAN": 0.98, "HISS": 1.16}, "barrier_rests_on_an_extended_curve_in": "HSE06, DD-r²SCAN and HISS", "barrier_on_the_curves_eV": {"HSE06": "0.4 to 1.2, by whether the extension is straight or follows the carrier's eigenvalue, whose 0.4 is usually the nearer", "DD-r²SCAN": "0.4 to 1.2, by whether the extension is straight or follows the carrier's eigenvalue, whose 0.4 is usually the nearer", "HISS": "0.4 to 0.5, by whether the extension is straight or follows the carrier's eigenvalue, whose 0.4 is usually the nearer"}, "Marcus's_barrier_eV": {"HSE06": 0.97, "DD-r²SCAN": 1.12, "HISS": 0.56}, "emitted_light_eV": {"HSE06": 0.8, "DD-r²SCAN": 0.8, "HISS": 0.81}, "its_width_at_0_K_eV": {"HSE06": 0.11, "DD-r²SCAN": 0.11}, "no_cross_section": "The curves give none."}, "hole_capture": {"reaction": "C_As–v_Ga(-2) + h⁺ → C_As–v_Ga(-1)", "centre": "attractive", "energy_released_eV": {"HSE06": 0.35, "DD-r²SCAN": 0.37, "HISS": 0.56}, "barrier_rests_on_an_extended_curve_in": "HSE06, DD-r²SCAN and HISS", "barrier_on_the_curves_eV": {"HSE06": 0.08, "DD-r²SCAN": 0.16, "HISS": 0.1}, "Marcus's_barrier_eV": {"HSE06": 0.04, "DD-r²SCAN": 0.08, "HISS": 0.05}, "absorbed_light_that_frees_the_carrier_eV": {"HSE06": 0.55, "DD-r²SCAN": 0.55, "HISS": 0.91}, "doubts_on_the_cross_section": "A value over 7.3e-14 cm² passes what s-wave scattering allows at 300 K, so it only shows that the capture is very fast.", "direct_multiphonon_cross_section_at_300_K_cm²": {"HSE06": 1.5e-13, "DD-r²SCAN": 1.6e-14, "HISS": 8.1e-14}, "its_range_among_the_hybrids_in_decades": 1.0, "in_HSE06": {"coupling_eV_per_u½Å": 0.026, "coupling_taken_at": "C_As–v_Ga(-1)", "Sommerfeld_factor_at_300_K": 8.7, "coefficient_at_300_K_cm³_per_s": 2.3e-06, "cross_section_cm²": {"150 K": 5.8e-14, "450 K": 2e-13}, "its_activation_energy_near_300_K_eV": 0.03}}, "agreement_between_methods": {"the_level_lies": {"in the gap's lower half": "HSE06, DD-r²SCAN and HISS"}, "the_electron's_capture_is": {"inverted": "HSE06, DD-r²SCAN and HISS"}, "the_hole's_capture_is": {"inverted": "HSE06, DD-r²SCAN and HISS"}, "range_of_λ_among_the_hybrids_as_percent_of_its_mean": 77}, "atoms_in_HSE06": {"orbital_that_takes_the_carrier": "By Löwdin's projections at x = 0.5 and one k-point, which can make like atoms differ, it has 39% on As3 (mostly p) and 5% on As1 (mostly p), and 18% on the half of the atoms that is furthest from the defect.", "bonds_and_near_distances_that_change_most_Å_from_-1_to_-2": ["As3–As2 3.942 → 3.611", "As3–C1 4.441 → 4.211", "As3–As1 3.677 → 3.532", "Ga4–As1 2.457 → 2.424", "Ga7–As7 2.445 → 2.476", "As3–Ga6 2.453 → 2.425", "As5–Ga5 2.447 → 2.474", "As4–Ga6 2.450 → 2.476", "As6–Ga6 2.454 → 2.478"], "shortest_distances_between_a_vacancy's_neighbours_Å": ["As–As 3.68 → 3.53 (4.01 in the perfect crystal)", "As–As 3.66 → 3.64 (4.01 in the perfect crystal)", "As–As 3.94 → 3.61 (4.01 in the perfect crystal)", "As–C 4.18 → 4.19 (4.01 in the perfect crystal)", "As–C 4.44 → 4.21 (4.01 in the perfect crystal)", "As–C 4.44 → 4.38 (4.01 in the perfect crystal)"], "columns": "atom | place at x = 0, in Å from the defect's middle | move to x = 1, in Å | moments at x = 0 and 1, in μB | Bader charges likewise", "nearest_atoms": ["C1 | -0.85 -0.85 0.85 | 0.00 0.00 0.00 | 0.66 0.67 | -1.21 -1.21", "Ga1 | 0.59 -1.82 1.82 | 0.01 0.00 -0.02 | 0.04 0.04 | 1.00 1.00", "Ga2 | -1.83 -1.81 -0.59 | 0.01 0.00 -0.01 | 0.04 0.04 | 0.99 0.99", "Ga3 | -1.82 0.60 1.80 | 0.00 0.00 -0.01 | 0.04 0.04 | 0.99 0.99", "As1 | -0.31 2.08 -2.07 | -0.05 0.04 0.01 | 0.02 0.03 | -0.68 -0.67", "As2 | 2.27 2.27 0.51 | -0.03 -0.06 -0.04 | 0.48 0.44 | -0.59 -0.59", "As3 | 2.28 -0.52 -2.27 | -0.13 0.15 0.22 | -0.48 0.11 | -0.59 -0.65", "Ga4 | -1.89 3.58 -0.92 | -0.03 0.03 -0.03 | -0.02 0.00 | 0.78 0.77", "As4 | 2.19 -3.32 0.58 | 0.02 0.01 -0.02 | 0.00 0.00 | -0.82 -0.83", "Ga5 | 0.82 -1.94 -3.65 | 0.10 0.07 0.08 | -0.02 0.03 | 0.79 0.78", "Ga6 | 3.65 -1.96 -0.83 | -0.03 0.04 -0.09 | -0.03 0.00 | 0.79 0.77", "Ga7 | 3.68 0.90 -3.69 | -0.06 -0.10 0.08 | -0.02 0.01 | 0.80 0.78", "As5 | -0.57 -0.54 -5.08 | 0.02 0.00 0.03 | 0.01 0.01 | -0.82 -0.83", "As6 | 5.11 -0.56 0.56 | -0.01 -0.02 -0.02 | 0.00 0.00 | -0.82 -0.82", "As7 | 2.26 2.30 -5.11 | 0.01 -0.03 0.04 | 0.00 0.00 | -0.82 -0.83"]}, "curves_in_HSE06": {"columns": "x | Q in u½Å | the cell's energy in eV above its own minimum, of C_As–v_Ga(-1) | of C_As–v_Ga(-2). Brackets mark a point that the curve leaves out, as one charge's electrons are changing their state there or before it, and a dash one that wasn't obtained.", "points": ["-3.52 | -12.91 | 2.601 | –", "-2.62 | -9.59 | 1.400 | (1.992)", "-1.77 | -6.51 | 0.618 | (1.120)", "-1.01 | -3.70 | 0.186 | (0.590)", "0.00 | 0.00 | 0.000 | 0.188", "0.25 | 0.92 | 0.009 | 0.113", "0.50 | 1.83 | 0.031 | 0.053", "0.75 | 2.75 | (0.062) | 0.014", "1.00 | 3.66 | (0.097) | 0.000", "1.80 | 6.61 | (0.270) | 0.153", "2.58 | 9.47 | – | 0.602", "3.42 | 12.53 | – | 1.369", "4.42 | 16.18 | – | 2.518"]}, "host_crystal": {"primitive_cell_Å": ["2.8340 -2.8341 0.0000", "-2.8340 0.0000 -2.8340", "2.8340 2.8341 0.0000"], "supercell_matrix": [[3, 6, 3], [3, 0, 3], [3, 0, -3]], "nearest_image_Å": 17, "means_over_directions_in_r²SCAN": {"optical_permittivity": 11.67, "static_permittivity": 13.6, "mean_longitudinal_optical_phonon_meV": 36}, "masses_of_one_band_and_valley_in_HSE06": {"electron": {"density_of_states": 0.061, "harmonic_mean": 0.061}, "hole": {"density_of_states": 0.58, "harmonic_mean": 0.13}}}, "notes_on_the_results": {"notes_with_values_in_HSE06_unless_they_name_another_method": ["This C_As–v_Ga(-1) lies 0.08 eV above the lowest that was found at that charge, though at one k-point that may only reflect how it's turned. The level between the two charges' lowest states is at 0.43 eV from the valence band's edge.", "C_As–v_Ga(-1) has opposed moments, and may be a broken-symmetry stand-in for its true spin state.", "In the search for starts this pair at -1 and -2 lay above its separated parts at every Fermi level, so there it isn't bound, and would last only while they can't move.", "In HSE06, DD-r²SCAN and HISS C_As–v_Ga(-2) changes its electronic state on the way to the conduction band, probably as its remaining hole hops to the carrier's atom. Its curve is extended from before that change.", "In HISS the curves leave out one or more points at or between the minima, from where the energy or slope breaks from their trend, so barriers beyond that are less sure.", "In r²SCAN a carrier spread over the cell on relaxing, so there are no values.", "In this host bonds that should be equal can come out slightly unequal. "]}, "run_times": ["HSE06 relaxation and search for lower electronic states in our DFT code, 2 runs (215 atoms): 59 to 64 s each on one H100.", "HSE06 relaxation and search for lower electronic states in our DFT code (215 atoms): 2,507 s on 32 vCPUs (AMD EPYC 9755).", "HSE06 in our DFT code: both charges' relaxations, the points of both curves, and the searches for lower electronic states (215 atoms): 439 s on one H100.", "HSE06 relaxation of the perfect supercell, and band edges in the primitive cell, in our DFT code (216 atoms): 14 s on one H200.", "HSE06 electron–phonon couplings with the band edges in our DFT code (215 atoms): 212 s on one H100.", "DD-r²SCAN in our DFT code: both charges' relaxations, the points of both curves, and the searches for lower electronic states (215 atoms): 475 s on one H100.", "DD-r²SCAN relaxation of the perfect supercell, and band edges in the primitive cell, in our DFT code (216 atoms): 16 s on one H200.", "HISS in our DFT code: both charges' relaxations, the points of both curves, and the searches for lower electronic states (215 atoms): 489 s on one H100.", "HISS relaxation of the perfect supercell, and band edges in the primitive cell, in our DFT code (216 atoms): 31 s on one H200.", "r²SCAN in our DFT code: both charges' relaxations, the points of both curves, and the searches for lower electronic states (215 atoms): 2,868 s on 32 vCPUs (AMD EPYC 9755).", "r²SCAN relaxation of the perfect supercell, and band edges in the primitive cell, in our DFT code (216 atoms): 43 s on 32 vCPUs (Intel Xeon)."]}